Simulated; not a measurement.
{"formula": "Ba4PtIn", "space_group": "P2_1/m", "property": "orbital make-up of the electronic states", "method": {"name": "r²SCAN, with Löwdin's projections of the states", "program": "our DFT code", "known_error": "In our tests on 61 crystals, our DFT code and VASP agreed within 0.05 eV on a centre and 1 point on a share nine times in ten, but another choice of orbitals often changes a share by 10 to 60% of itself, and typically moves a centre by 0.1 eV, or by 0.3 for an early metal's d and 0.7 for a metal's p."}, "notes": ["Our DFT code projects the states on free atoms' orbitals, made orthogonal by Löwdin's method, and our own script averages over energy, so counts and shares are approximate.", "A shell's centre is the mean energy of the middle 80% of its filled states, over all its element's atoms, and its marks are the means around their 10% and 90% points. Its count includes its share of the bonds, so a formally empty shell has one too.", "Energies are from the Fermi level, and states are counted down to −12 eV, or −17 for Ba 5p, In 5s and In 5p. A shell may have gaps between its marks, so its centre is a mean and needn't be a level. Weight in a distant band can pull a mark far out, and the centre too.", "Densities of states are of both spins, and are converged to about 5%, except beside narrow peaks and in dips. Those at the Fermi level are averaged over about 0.1 eV, so beside a steep edge they take in its tail.", "The rest of the states lies in shells that aren't named, such as most elements' outer s, or in no orbital, as between the atoms. Most metals' empty p shells aren't projected on, so their neighbours' counts and shares take in part of that weight.", "The empty d shell of Ba is projected on for the shares, and not for the counts.", "The d shell of Ba is wide enough to take in part of the neighbours' states, so its weight at the Fermi level can be too high.", "These states are calculated without spin–orbit coupling, which would split Ba 5p, In 5p and Pt 5d."], "values": {"filled_shells": {"Ba 5p": {"electrons_per_atom": 6.0, "centre_eV": -14.38, "lower_mark_eV": -14.8, "upper_mark_eV": -14.1}, "Pt 5d": {"electrons_per_atom": 9.5, "centre_eV": -2.93, "lower_mark_eV": -3.1, "upper_mark_eV": -2.8}, "In 5s": {"electrons_per_atom": 1.7, "centre_eV": -4.9, "lower_mark_eV": -5.1, "upper_mark_eV": -4.0}, "In 5p": {"electrons_per_atom": 3.3, "centre_eV": -0.78, "lower_mark_eV": -2.7, "upper_mark_eV": -0.3}}, "states_at_the_fermi_level_per_eV_per_atom": 0.88, "mean_states_per_eV_per_atom_in_ranges_from_the_fermi_level": {"−1.5 to 0 eV": 0.78, "−0.3 to 0 eV": 0.59, "0 to 0.3 eV": 1.04, "0 to 1.5 eV": 1.06}, "shares_at_the_fermi_level_percent": {"Ba 5d": 63, "In 5p": 17, "Pt 5d": 2, "In 5s": 1, "the rest": 16}, "states_at_the_fermi_level_per_eV_per_atom_of_its_element": {"Ba 5d": 0.83, "Pt 5d": 0.11, "In 5s": 0.047, "In 5p": 0.92}}, "structure": {"cell": {"a": 6.237, "b": 8.736, "c": 9.248, "beta": 101.32}, "sites": [["Ba", "2e", 0.1098, 0.25, 0.0533], ["Ba", "2e", 0.7721, 0.25, 0.626], ["Ba", "4f", 0.3503, 0.5207, 0.7597], ["Pt", "2e", 0.5955, 0.25, 0.9561], ["In", "2e", 0.2214, 0.25, 0.429]], "relaxed_in": "r²SCAN", "starting_structure": "a calculated one from the Alexandria database"}, "ground_state": {"method": "r²SCAN", "program": "our DFT code", "energy_above_hull_meV_per_atom": 70, "magnetic_order": "none"}, "notes_on_the_results": {"notes": ["Within 1.5 eV of the Fermi level the density of states, per eV and atom and averaged over about 0.1 eV, is highest (1.39) at +1.45 eV. Unaveraged, it is under 0.002, as in a gap or a very light band, from about −2.63 to −1.48 eV."]}, "run_times": {"this_property": ["Our DFT code, r²SCAN single point with density of states, 2 runs (12 atoms, 96 k-points, 704-point k-mesh for the density of states): 76 to 79 s each on 16 vCPUs (AMD EPYC).", "Of these, the runs added for the analysis of the shells (methods run: r²SCAN) used 20 vCPU-minutes.", "Of these, the runs added for the analysis of the Fermi level (methods run: r²SCAN) used 21 vCPU-minutes.", "A calculation may also rest on runs that weren't added for it."]}}